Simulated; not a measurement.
{"property": "nucleation of a metal on a surface: a small cluster, flat against heaped", "metal": "Co", "atoms": 4, "substrate": "bare monoclinic WO₃(001)", "series": ["Co clusters on bare monoclinic WO₃(001), by the number of atoms", "Clusters of 4 atoms on bare monoclinic WO₃(001), by the metal", "Clusters of 4 Co atoms, by the substrate"], "slab": "The slab was cut from the bulk crystal, with 4 layers of octahedra, of which the lowest 2 are held. Half of the outer W keep their upright O. Its back is bare and relaxed. Its cell has 128 atoms. The crystal's relaxed lattice is up to 2.5% from the measured one (Acta Cryst. B 25, 1420), and the slab's W planes lie 3 to 4% further apart than in that relaxed crystal. A metal can give electrons to this oxide's low empty band. Its energies would then depend more on the cell, the k-mesh and any self-trapping, which weren't tested here.", "method": "Plane-wave PAW DFT, with a dipole correction, a 2×2 k-mesh and 0.03 eV of Gaussian smearing, from which the energies are extrapolated to none. r²SCAN+rVV10 (cutoff 570 eV) chose the structures. PBEsol (510 eV) and rev-vdW-DF2 (510 eV) relaxed those again wherever they give a value, with no wider search. All are on r²SCAN+rVV10's lattice. HSE06+D3(BJ) (510 eV) gives single points on r²SCAN+rVV10's structures. In the DFT code each final energy had a search for lower electronic states with collinear spins, which doesn't try every magnetic order. There is no spin–orbit, zero-point or thermal term, and no vibrations were calculated. The free atom is in each method's lowest state, which needn't be the real atom's.", "search": "The learned potentials PET-MAD-S v1.6.0 and PET-OMat-S v1.0.0 (with D3) and a third one relaxed 582 random, grown and altered starts, some of them as deep as the lone adatom, and any that split or came within 4.3 Å of its periodic image was dropped. r²SCAN+rVV10 at 450 eV on a 1×1 k-mesh shifted off Γ began to relax 33 of their low structures, and went on with 13, of which 3 had the full settings. A potential also chose some of the relaxations' steps, but every structure here ends on DFT's own forces (at most 0.06 eV/Å, or 0.08 in the other relaxed methods).", "definitions": "A cluster is heaped if an atom sits on top of others, or stands over 1.2 Å above one and clearly further from the slab, so an upright one counts. Any other is called flat, and can be tilted, puckered or even three-dimensional. Either may be a saddle. One under which a bond of the slab has parted counts apart, as reacted. Reactions, alloying and defects weren't searched for. But for their difference, the energies are of the lower of flat and heaped, and a positive binding is a gain.", "known_errors": "This method missed our own marks against measurements. In r²SCAN+rVV10, dimers' binding on metals had a median error of 47% (0.09 eV; always guessing the measured median gives 34%), too strong in 6 of 14, with the right sign in 10 of 11 changes over 0.1 eV. Lone atoms' binding, nearly all on metals, had a median error of 26% (0.53 eV; always guessing the measured median gives 15%), too strong in 21 of 26, with the right sign in 48 of 62 changes over 0.1 eV. Whether the flat cluster of six is the lower gave the observed wetting in 50 of 59 pairs, and wrongly said 'wets' in 9 and 'does not wet' in 0, while guessing that metals alone are wetted gets 50. No nitride, silica or passivated face was among these. A search of twice the effort from another seed, on 25 random pairs of this sort, ended over 0.1 eV lower for 8 of 129 structures and as much higher for 1 (by at most 1.2 eV, or 11% of that one's binding against free atoms). It found 6 forms that the first hadn't, and missed 3. With a denser mesh (and a metal one layer thicker) or a wider sheet, the binding per atom of 12 clusters of four against free atoms moved by at most 0.09 eV (2%). Heaped less flat moved by at most 0.11 eV (10% of its mean size), but for one case whose new search missed the lowest heap, by 2.0 eV.", "doubts": ["Some of these results are doubtful; see the notes after them."], "note": "Its heaped form reaches 1.3 Å deeper than the flat one, into the surface or a hollow of it, and so isn't a mound on top.", "energies_eV": {"heaped less flat, for the whole cluster (positive if flat is lower)": {"r²SCAN+rVV10": 0.21, "PBEsol": 0.77, "rev-vdW-DF2": 0.87, "HSE06+D3(BJ)": -0.17}, "binding per atom, against lone adatoms": {"r²SCAN+rVV10": -0.6, "PBEsol": -0.1, "rev-vdW-DF2": 0.07, "HSE06+D3(BJ)": -0.91}, "binding of the last atom, against a lone adatom": {"r²SCAN+rVV10": -0.75, "PBEsol": 0.43, "rev-vdW-DF2": 0.47}, "energy per atom over the bulk metal": {"r²SCAN+rVV10": 1.26, "PBEsol": 1.48, "rev-vdW-DF2": 1.39}, "binding per atom, against free atoms": {"r²SCAN+rVV10": 3.63, "PBEsol": 4.34, "rev-vdW-DF2": 3.78, "HSE06+D3(BJ)": 2.59}, "binding against two clusters, of 2 and 2 atoms": {"r²SCAN+rVV10": -0.48, "PBEsol": -0.15, "rev-vdW-DF2": 0.32, "HSE06+D3(BJ)": -0.56}}, "agreement_on_the_sign": {"heaped less flat, for the whole cluster (positive if flat is lower)": "the methods disagree", "binding per atom, against lone adatoms": "the methods disagree"}, "changes_of_form": ["Of the heaped structures that r²SCAN+rVV10 followed, 4 became flat. So the one that is given may be barely stable, or a saddle."], "structures_in_r²SCAN+rVV10": {"surface_cell_ang": [[10.42, 0.0], [-0.04, 10.42]], "flat": {"shape": "planar", "raised_atoms": 0, "distances_between_neighbours_ang": [2.17, 2.2, 2.21, 2.22, 2.66], "each_atom's_nearest_in_the_slab_ang": ["O 1.88", "O 1.93, O 1.99", "O 1.96, O 2.04", "O 1.83"], "heights_over_the_clean_slab's_highest_atom_but_H_ang": [0.41, 0.12, 0.07, 0.85], "largest_move_of_a_slab_atom_but_H_ang": 0.47, "bader_charge_e": 2.08, "atoms'_Hirshfeld_moments_muB": [2.1, 2.2, 2.2, 2.1], "moment_of_the_cell_muB": 8.5, "work_function_eV": 4.22, "binding_within_the_cluster_lifted_off_and_frozen_eV": 7.16, "binding_of_that_frozen_cluster_to_the_slab_eV": 7.36, "distance_to_its_periodic_image_ang": 8.2, "atoms_from_its_middle_ang": ["Co 0.96 0.92 0.05", "Co 1.18 -1.26 -0.24", "Co -0.98 -0.87 -0.29", "Co -1.15 1.21 0.48"], "nearest_slab_atoms_ang": ["O -2.33 2.27 -0.42", "O 2.18 2.24 -0.53", "O 2.52 -2.64 -0.41", "O -1.30 -0.99 -2.22", "O 1.25 -1.37 -2.22", "O -2.43 -2.30 -0.38", "W 2.82 -2.63 -2.17", "W -2.50 -2.60 -2.13", "W 0.17 0.04 -2.92", "O 1.66 1.14 -2.90", "O -0.94 1.52 -2.72", "W -2.43 2.62 -2.18", "W 2.71 2.61 -2.21", "O 3.96 -1.13 -2.13"]}, "heaped": {"shape": "three-dimensional", "raised_atoms": 1, "distances_between_neighbours_ang": [2.17, 2.32, 2.38, 2.5, 2.56], "each_atom's_nearest_in_the_slab_ang": ["O 2.05, O 2.08, O 2.14, O 2.22, O 2.27", "O 1.88", "O 2.03, O 2.06", "O 1.97, O 2.17"], "heights_over_the_clean_slab's_highest_atom_but_H_ang": [-1.25, 0.48, 0.04, -0.01], "largest_move_of_a_slab_atom_but_H_ang": 0.64, "bader_charge_e": 2.39, "atoms'_Hirshfeld_moments_muB": [2.1, 2.2, 2.2, 2.2], "moment_of_the_cell_muB": 9.0, "work_function_eV": 4.59, "binding_within_the_cluster_lifted_off_and_frozen_eV": 6.8, "binding_of_that_frozen_cluster_to_the_slab_eV": 7.51, "distance_to_its_periodic_image_ang": 7.2, "atoms_from_its_middle_ang": ["Co -0.16 1.65 -1.07", "Co 0.84 0.37 0.67", "Co 0.66 -1.75 0.23", "Co -1.34 -0.26 0.17"], "nearest_slab_atoms_ang": ["O 1.86 1.79 -0.03", "O -2.70 1.12 -0.19", "O 0.84 -2.09 -1.77", "O -1.41 0.87 -2.50", "O 2.00 -3.31 0.12", "O 0.86 3.15 -2.07", "O 1.19 0.51 -2.28", "O -1.71 -1.58 -1.50", "O -1.57 3.33 -1.43", "W -0.26 -0.69 -2.38", "W 2.43 2.00 -1.76", "W -2.93 1.90 -1.78", "W 2.38 -3.31 -1.60", "W -0.39 4.63 -2.24", "O -3.11 -3.13 0.19", "O 3.54 -1.82 -1.58"]}}, "states_in_HSE06+D3(BJ)": {"flat": {"moment_of_the_cell_muB": 8.5, "work_function_eV": 3.97}, "heaped": {"moment_of_the_cell_muB": 9.5, "work_function_eV": 4.41}, "clean slab": {"band_edges_from_the_vacuum_on_a_2x2_mesh_through_Gamma_eV": [-9.0, -6.79]}, "D3's_part_of_heaped_less_flat_which_can_jump_with_coordination_eV": -0.27}, "lone_adatom": {"binding_against_the_free_atom_eV": {"r²SCAN+rVV10": 4.23, "PBEsol": 4.44, "rev-vdW-DF2": 3.71, "HSE06+D3(BJ)": 3.49}, "in_r²SCAN+rVV10": {"each_atom's_nearest_in_the_slab_ang": ["O 2.00, O 2.00, O 2.05, O 2.08, O 2.09"], "heights_over_the_clean_slab's_highest_atom_but_H_ang": [-0.95], "largest_move_of_a_slab_atom_but_H_ang": 0.53, "bader_charge_e": 1.34, "atoms'_Hirshfeld_moments_muB": [2.6], "moment_of_the_cell_muB": 2.6, "work_function_eV": 5.72}}, "free_atom's_unpaired_electrons": {"r²SCAN+rVV10": 3.0, "PBEsol": 3.0, "rev-vdW-DF2": 3.0, "HSE06+D3(BJ)": 3.0}, "bulk_metal_cohesive_energy_eV": {"r²SCAN+rVV10": 4.89, "PBEsol": 5.82, "rev-vdW-DF2": 5.17}, "fcc_Co_over_the_hcp_that_is_the_reference_eV": {"r²SCAN+rVV10": -0.04, "PBEsol": 0.02, "rev-vdW-DF2": 0.02}, "clean_slab_in_r²SCAN+rVV10": {"band_edges_from_the_vacuum_on_a_2x2_mesh_through_Gamma_eV": [-8.25, -6.91]}, "other_runs": "Those of the lone adatom, the clean slab and the other references are in this pair's record of two atoms, and each smaller cluster's in its own.", "notes_on_the_results": {"doubts": ["Under the lone adatom, a slab atom over 4.5 Å away moved by 0.4 Å, so its energy may include a change of the surface itself.", "The lone adatom lies 0.9 Å below the slab's highest atom but H, and so in the surface or a hollow of it.", "Under the flat cluster of 3, a slab atom over 4.5 Å away moved by 0.4 Å, so its energy may include a change of the surface itself.", "An atom of the heaped cluster of 3 lies 0.9 Å below the slab's highest atom but H, and so in the surface or a hollow of it.", "An atom of the heaped cluster lies 1.2 Å below the slab's highest atom but H, and so in the surface or a hollow of it.", "In r²SCAN+rVV10 the lone adatom has sunk into the surface, while 1 of the 4 atoms of the cluster that the energies use lies over 1.5 Å higher. So its bindings against lone adatoms include the cost of bringing those up, and don't say how atoms bind when they meet on top of the surface.", "The program questioned the state or energy of the lone adatom in HSE06+D3(BJ) (dispersion_reference_change), the flat cluster in HSE06+D3(BJ) (dispersion_reference_change), the heaped cluster in HSE06+D3(BJ) (dispersion_reference_change) and the clean slab in HSE06+D3(BJ) (dispersion_reference_change)."]}, "run_times": ["relaxations with a learned potential, and not DFT, 5 runs (132 atoms): 1 to 29 s each on one shared H100.", "search for a cluster's structures on the learned potential PET-MAD-S v1.6.0 (132 atoms): 2,506 s on 8 vCPUs (AMD EPYC).", "search for a cluster's structures on the learned potential PET-OMat-S v1.0.0 (132 atoms): 2,090 s on 8 vCPUs (AMD EPYC).", "r²SCAN+rVV10 points of a first look at a cluster, in the DFT code, 11 runs (132 atoms): 275 to 848 s each on 8 vCPUs (AMD EPYC, Intel Xeon).", "r²SCAN+rVV10 points of a first look at a cluster (first steps chosen on PET-MAD-S v1.6.0, corrected to them), in the DFT code, 11 runs (132 atoms): 334 to 971 s each on 8 vCPUs (AMD EPYC, AMD EPYC 9755, Intel Xeon).", "r²SCAN+rVV10 points of a first look at a cluster (first steps chosen on PET-OMat-S v1.0.0, corrected to them), in the DFT code, 11 runs (132 atoms): 336 to 2,017 s each on 8 vCPUs (AMD EPYC, AMD EPYC 9755, Intel Xeon).", "r²SCAN+rVV10 points that relax a cluster (first steps chosen on PET-MAD-S v1.6.0, corrected to them), in the DFT code, 5 runs (132 atoms): 1,464 to 6,023 s each on 8 vCPUs (AMD EPYC, Intel Xeon).", "r²SCAN+rVV10 points that relax a cluster, in the DFT code, 3 runs (132 atoms): 639 to 892 s each on 8 vCPUs (AMD EPYC, Intel Xeon).", "r²SCAN+rVV10 points that relax a cluster (first steps chosen on PET-OMat-S v1.0.0, corrected to them), in the DFT code, 5 runs (132 atoms): 1,560 to 3,481 s each on 8 vCPUs (AMD EPYC, Intel Xeon).", "r²SCAN+rVV10 points that relax a cluster, with the search for lower states, in the DFT code, 3 runs (132 atoms): 3,777 to 9,774 s each on 16 vCPUs (Intel Xeon).", "search for a cluster's structures at the lone adatom's depth, on the learned potential PET-MAD-S v1.6.0 (132 atoms): 481 s on 16 vCPUs (AMD EPYC).", "search for a cluster's structures at the lone adatom's depth, on the learned potential PET-OMat-S v1.0.0 (132 atoms): 281 s on 16 vCPUs (AMD EPYC).", "PBEsol points that relax a cluster, with the search for lower states, in the DFT code, 2 runs (132 atoms): 3,060 to 4,191 s each on 16 vCPUs (Intel Xeon).", "rev-vdW-DF2 points that relax a cluster, with the search for lower states, in the DFT code, 2 runs (132 atoms): 2,640 to 2,746 s each on 16 vCPUs (Intel Xeon).", "HSE06+D3(BJ) single point of a cluster on its slab, with the search for lower states, in the DFT code, 2 runs (132 atoms): 420 to 578 s each on one H100.", "r²SCAN+rVV10 single points of a cluster lifted off its slab, with the search for lower states, in the DFT code, 2 runs (4 atoms): 758 to 1,376 s each on 8 vCPUs (AMD EPYC, Intel Xeon)."]}